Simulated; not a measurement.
{"formula": "Sr2PAt", "space_group": "R-3m", "property": "refractive index and optical absorption", "method": {"name": "r²SCAN+rVV10 by independent particles, moved to HSE06's gap, without excitons, local fields, phonons or spin–orbit coupling", "program": "dft", "known_error": "In our tests on 54 crystals with direct gaps over 1.2 eV, it missed the refractive index measured below the gap by 3% on average, while Abbe numbers were about a quarter too high, and absorption near the edge was often only half the measured."}, "notes": ["If p, d or f levels of At form a band edge, spin–orbit coupling mixes them, which can brighten a weak or forbidden transition, though not one that parity forbids, and can shrink the spread between polarisations.", "The onsets share the error of HSE06's gap. In our tests on 150 semiconductors to which it gave 1 to 4 eV, HSE06 missed the measured gap by 0.3 eV on average, and was up to about 1 eV too narrow in ionic ones.", "Coordinates of k are in the reciprocal axes of the conventional cell.", "The remaining notes are on the crystal's structure and ground state.", "Nearly all the compounds of At from which the hull is built are copies of like elements' compounds, so a missing competing phase is likelier than usual.", "Spin–orbit coupling, left out unless a result names it, is strong in At. In our r²SCAN tests it raised four astatides' formation energies by 0.2 eV per At atom, lowered KAtF₄'s by as much, and narrowed the astatides' gaps by up to 0.9 eV.", "The gap in r²SCAN+rVV10 is typically 20 to 30% too narrow, by our tests.", "With spin–orbit coupling a gap in r²SCAN+rVV10 is usually too narrow, so it needn't be nearer the real one than the gap without."], "caution": "Some of these results are doubtful; see the notes after them.", "structure": {"cell": {"a": 4.533, "c": 23.808}, "sites": [["Sr", "6c", 0, 0, 0.2699], ["P", "3a", 0, 0, 0], ["At", "3b", 0, 0, 0.5]], "relaxed_in": "r²SCAN+rVV10", "starting_structure": "a guess, made by putting other elements into another crystal's structure, with its cell estimated from like compounds, by learned potentials and a fit to DFT's volumes"}, "values": {"refractive_index_at_long_wavelengths": 2.36, "electronic_permittivity": 5.55, "refractive_index_at_589_nm": 2.61, "refractive_index_at_589_nm_by_polarisation": {"across c": 2.62, "along c": 2.59}, "birefringence_at_long_wavelengths": 0.014, "birefringence_at_589_nm": 0.027, "abbe_number": null, "onset_of_direct_absorption_at_1_per_μm_eV": 2.45, "onset_above_band_gap_eV": 0.1, "onset_of_direct_absorption_at_10_per_μm_eV": 2.81, "direct_absorption_at_589_nm_per_μm": 0, "efficiency_of_an_ideal_solar_cell_0.5_μm_thick_by_direct_absorption_percent": 12.7}, "ground_state": {"method": "r²SCAN+rVV10", "program": "dft", "energy_above_hull_meV_per_atom": 0, "magnetic_order": "none"}, "notes_on_the_results": {"notes": ["Every transition is moved up by 0.41 eV, which makes the least direct gap 2.44 eV, as in HSE06. The band gap in HSE06 is 2.35 eV, and without phonons nothing is absorbed between the two.", "The transition across r²SCAN+rVV10's least direct gap, at the zone-boundary point k = (0, 0.5, 1), is weak: its Kane energy 2|p|²/m is 0.71 eV, as a mean over polarisations (1.1 across c and 0.00 along c). The first transition at that point whose mean Kane energy is 1 eV or more lies 1.90 eV higher.", "Some polarisation reaches 1 per μm at 2.44 eV, and at 2.56 eV all of them do, a spread of 0.12 eV. By axis, it is first reached at 2.44 eV across c and 2.56 eV along c.", "Up to 9 eV, the mean ε₂, smoothed by 0.1 eV, has 5 peaks, of which the lowest in energy and the most prominent are 7.5 at 4.0 eV, 6.6 at 5.6 eV, 6.7 at 6.4 eV and 7.8 at 7.0 eV.", "The mean index rises by 0.3770 from 656 to 486 nm, for an Abbe number of 4.3, which doesn't count, since the crystal absorbs at or near those wavelengths.", "Sunlight (AM1.5G) offers 8.2 mA/cm² above the band gap of 2.35 eV, of which a film 500 nm thick on a mirror, with no reflection at its front, absorbs 6.8 by direct transitions. With only the radiative loss of a perfect absorber with that gap, a film's efficiency would be 12.7%.", "Spin–orbit coupling, which is left out, narrows the least direct gap by 0.13 eV, and may move the onsets by as much."]}, "run_times": {"this_property": ["HSE06 single point with band energies (4 atoms, 64 k-points, bands at 3 k-points): 17 s on 16 vCPUs (Intel Xeon).", "r²SCAN+rVV10 single point with independent-particle optics, 2 runs (4 atoms, 108 k-points): 24 s (1 k-point for the optics, 19 empty bands) and 3.2 min (35 empty bands, k·p interpolation between the k-points) on 4 vCPUs (Intel Xeon).", "Together these used 19 vCPU-minutes."]}}